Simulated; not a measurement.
{"formula": "GaTiSbO6", "space_group": "P4_2nm", "property": "lattice thermal conductivity", "of": {"temperature_K": 300}, "method": {"name": "the phonons' Boltzmann equation with three-phonon, four-phonon and isotope scattering, and wave-like tunnelling between branches, on forces from r²SCAN", "program": "The DFT code, phono3py 4.13 and FourPhonon 1.3, with our own scripts for the force constants", "known_error": "In our test of r²SCAN near 300 K on 44 crystals that are bonded in three dimensions, it lay typically 13% above single crystals' measured values and 50% above polycrystals', and one in ten was off by a factor of 2."}, "notes": ["The conductivity is a mean over directions, for the perfect lattice as it is at 0 K, whether or not that survives to this temperature.", "The force constants were fitted to the forces in 78 randomly displaced supercells, with Born charges found by perturbation theory with r²SCAN.", "The strongest bonds set the cubic forces' share, which says little of a loosely held atom.", "The carriers' medians are weighted by the heat that each mode carries, and that of the free path needn't be the product of the other two. These medians follow whichever modes still carry the heat, so more scattering can raise them.", "Branches are counted from the lowest at each wavevector.", "The phonons' mesh has 405 wavevectors, and a listed mode's share of the heat is that of all its equivalent wavevectors together. The modes nearest Γ also stand for the longer waves that the mesh misses, so their shares, and those of the lowest frequencies, depend on the mesh.", "Tunnelling between branches is in the conductivity, and is left out of the shares of the heat and of the medians.", "The crystal is taken as perfectly ordered, and any mixing of its elements on one kind of site, as in a solid solution, would usually lower the conductivity, and greatly if their masses differ widely.", "Wavevectors q are in the reciprocal axes of the conventional cell.", "The values leave out spin–orbit coupling.", "The remaining notes are on the crystal's structure and ground state.", "The gap in r²SCAN is typically 20 to 30% too narrow, by our tests."], "structure": {"cell": {"a": 4.601, "c": 9.058}, "sites": [["Ga", "2a", 0, 0, 0], ["Ti", "2a", 0, 0, 0.3315], ["Sb", "2a", 0, 0, 0.6673], ["O", "4c", 0.1945, 0.1945, 0.1687], ["O", "4c", 0.1947, 0.1947, 0.4989], ["O", "4c", 0.197, 0.197, 0.8333]], "relaxed_in": "r²SCAN", "starting_structure": "a calculated one from the Alexandria database"}, "values": {"conductivity_W_per_m_K": 13, "conductivity_by_axis_W_per_m_K": {"a": 13, "b": 13, "c": 14}, "isotopically_pure_conductivity_W_per_m_K": 13, "conductivity_in_100_nm_grains_W_per_m_K": 8.1, "frequency_below_which_heat_is_carried_in_100_nm_grains_cm-1": {"50%": 112, "90%": 277}, "percent_of_heat_by_the_lowest_three_branches_in_100_nm_grains": 56, "lattice_thermal_diffusivity_mm2_per_s": 4.7, "isochoric_heat_capacity_MJ_per_m3_K": 2.84, "heat_carriers": {"median_free_path_nm": 50, "median_speed_km_per_s": 4.1, "median_lifetime_ps": 12, "percent_of_heat_capacity_that_carries_half_the_heat": 0.85}, "frequency_below_which_heat_is_carried_cm-1": {"50%": 87, "90%": 213}, "percent_of_heat_by_frequency_cm-1": {"0 to 50": 23, "50 to 100": 38, "100 to 150": 20, "150 to 200": 9, "200 to 250": 3, "250 to 300": 3, "over 300": 5}, "percent_of_heat_by_branch": {"1": 32, "2": 19, "3": 19, "4": 4, "5": 4, "6": 2, "7 to 54": 20}, "modes_that_carry_the_most_heat": [{"branch": 3, "at": "q = (1/9, 0, 1/5)", "equivalent_wavevectors": 8, "frequency_cm-1": 87, "speed_km_per_s": 7.9, "lifetime_ps": 16, "percent_of_heat": 5.2}, {"branch": 1, "at": "q = (1/9, 0, 0)", "equivalent_wavevectors": 4, "frequency_cm-1": 36, "speed_km_per_s": 4.3, "lifetime_ps": 76, "percent_of_heat": 4.6}, {"branch": 3, "at": "q = (0, 0, 1/5)", "equivalent_wavevectors": 2, "frequency_cm-1": 65, "speed_km_per_s": 8.7, "lifetime_ps": 43, "percent_of_heat": 4.5}, {"branch": 3, "at": "q = (1/9, 0, 0)", "equivalent_wavevectors": 4, "frequency_cm-1": 56, "speed_km_per_s": 6.8, "lifetime_ps": 29, "percent_of_heat": 4.2}, {"branch": 1, "at": "q = (1/9, 0, 1/5)", "equivalent_wavevectors": 8, "frequency_cm-1": 45, "speed_km_per_s": 4.0, "lifetime_ps": 40, "percent_of_heat": 3.4}, {"branch": 1, "at": "q = (1/9, 1/9, 1/5)", "equivalent_wavevectors": 8, "frequency_cm-1": 46, "speed_km_per_s": 3.5, "lifetime_ps": 52, "percent_of_heat": 3.0}, {"branch": 1, "at": "q = (1/9, 1/9, 0)", "equivalent_wavevectors": 4, "frequency_cm-1": 34, "speed_km_per_s": 2.9, "lifetime_ps": 110, "percent_of_heat": 2.6}, {"branch": 2, "at": "q = (1/9, 0, 1/5)", "equivalent_wavevectors": 8, "frequency_cm-1": 58, "speed_km_per_s": 5.2, "lifetime_ps": 18, "percent_of_heat": 2.5}], "heat_capacity_weighted_anharmonic_linewidth_percent_of_frequency": 1.7, "cubic_forces_at_classical_thermal_displacements_percent_of_harmonic": 14, "four_phonon_percent_of_heat_carrying_phonons_scattering": 4, "tunnelling_percent_of_conductivity": 4}, "ground_state": {"method": "r²SCAN", "program": "dft", "energy_above_hull_meV_per_atom": 12, "magnetic_order": "none"}, "notes_on_the_results": {"notes": ["The conductivity would be 4% higher without four-phonon scattering, and 1% higher in the relaxation-time approximation.", "Our own correction for the longest sound waves, which phono3py's mesh samples poorly, gives 15% of the conductivity.", "The grains' walls are taken to scatter every phonon. The conductivity in grains includes 0.60 W/(m K) of tunnelling, which was calculated again with the walls' scattering added to the modes' widths.", "Tunnelling isn't calculated again for the mean values without four-phonon scattering and with one isotope of each element, but is held at 0.60 W/(m K).", "By the fitted force constants, the lowest optical mode at Γ is 108 cm⁻¹, moving the atoms mostly perpendicular to c, with 52% of its kinetic energy on Sb and 38% on Ti; and the lowest mode of the waves that double the cell, at Z, is 72 cm⁻¹, moving the atoms mostly perpendicular to c, with 39% of its kinetic energy on Sb, 23% on Ti, 20% on Ga and 18% on O. A mode can be low because its atoms are heavy, so these shares needn't show which atom is held most loosely.", "A separate calculation of its harmonic spectrum, by frozen waves, found no imaginary mode at its own wavevectors."]}, "run_times": {"this_property": ["Drawing of randomly displaced supercells: 2 s on 4 vCPUs (AMD EPYC).", "r²SCAN single point, 22 runs: from 16 s (54 atoms, 6 k-points) to 25 s (54 atoms, 2×2×2 k-mesh) on 4 vCPUs (AMD EPYC), summing to 7.6 min.", "r²SCAN single point, 60 runs: from 6 s (90 atoms, 4 k-points) to 20 s (90 atoms, 2×2×2 k-mesh) on 16 vCPUs (AMD EPYC), summing to 13 min.", "r²SCAN DFPT permittivity and Born charges with their ground state (18 atoms, 72 k-points, further k-points of its own for the field's response): 15 s on 16 vCPUs (AMD EPYC).", "phono3py and FourPhonon, phonon Boltzmann transport with three-phonon scattering and randomly sampled four-phonon processes, after a fit of force constants to given forces (18 atoms, 405 three-phonon q-points): 3.1 min on 16 vCPUs (AMD EPYC).", "Together these used 4.9 vCPU-hours."]}}